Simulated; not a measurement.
{"formula": "RbK2Au3Sb2", "space_group": "R-3m", "property": "Mössbauer parameters", "of": {"nucleus": "197Au"}, "method": {"name": "r²SCAN+rVV10", "program": "dft", "known_error": "Those of linear gold(I) were 11 to 38% too small, and those of square-planar gold(III) up to 1.9 mm/s off, most of all where the measured one is near zero."}, "notes": ["Spin–orbit coupling is left out, which can move the gradients at and beside Au and Sb. In our tests it moved some heavy elements' by next to nothing, and Bi's in Bi₂Se₃ by over half.", "The line was fitted to shifts from −1.47 to +2.45 mm/s, so one outside that range may be further off.", "The remaining notes are on the crystal's structure and ground state.", "Without spin–orbit coupling, a narrow gap in r²SCAN+rVV10 of a compound of Sb, Te, Hg or Tl can be too wide as well as too narrow.", "With spin–orbit coupling a gap in r²SCAN+rVV10 is usually too narrow, so it needn't be nearer the real one than the gap without."], "structure": {"cell": {"a": 6.213, "c": 21.608}, "sites": [["Rb", "3a", 0, 0, 0], ["K", "6c", 0, 0, 0.4205], ["Au", "9d", 0.5, 0, 0.5], ["Sb", "6c", 0, 0, 0.2586]], "relaxed_in": "r²SCAN+rVV10", "starting_structure": "a calculated one from the Open Quantum Materials Database"}, "values": {"sites": {"Au": {"isomer_shift_mm_per_s": null, "quadrupole_splitting_mm_per_s": -4.29, "Vzz_1e21_V_per_m2": -40.1, "asymmetry": 0.21, "Vzz_axis": "towards a neighbouring Sb"}}}, "ground_state": {"method": "r²SCAN+rVV10", "program": "dft", "energy_above_hull_meV_per_atom": 0, "magnetic_order": "none"}, "notes_on_the_results": {"notes": ["The parameters are for atoms at rest. Velocities are for the γ ray of 77.3 keV. The splitting has the sign of eQVzz, for the ground level's tabulated quadrupole moment Q of +547 mb (Stone, IAEA, INDC(NDS)-0833, 2021).", "At Au the isomer shift comes out as +2.46 mm/s.", "By Löwdin's projections in the DFT code, Au's d orbitals hold 9.79 electrons, and dxy + dx²−y² − (dxz + dyz)/2 − dz² is +0.12, with z along the axis of Vzz. These counts move charge from anions to cations, so they compare only between sites with like neighbours, and to about 0.03 electron. A positive imbalance makes Vzz more positive, but uneven p orbitals, which aren't counted, often outweigh it.", "The isomer shift is against a source in Pt, from the density at the nucleus by a straight line that is fitted to the measured shifts of 12 sites. It misses those by nearly a fifth of their range, so the shift isn't given as a value."]}, "run_times": {"this_property": ["r²SCAN+rVV10 single point with electric field gradients (8 atoms, 196 k-points): 61 s on 4 vCPUs (Intel Xeon).", "r²SCAN+rVV10 single point (8 atoms, 196 k-points): 18 s on 4 vCPUs (Intel Xeon).", "Together these used 5.3 vCPU-minutes."]}}